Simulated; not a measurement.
{"formula": "Y6BiS4", "space_group": "Cmcm", "property": "optical response and colour of a metal", "method": {"name": "r²SCAN", "program": "dft", "known_error": "In our tests on 21 metals, its reflectance near 633 nm missed the measured one by 4 percentage points in the median, but by 19 to 28 in copper, TiN and AuAl₂, and in an earlier test by 38 in VN."}, "notes": ["The spectrum is that of independent particles, without local fields or spin–orbit coupling. The free electrons' damping isn't calculated, but taken as 0.1 eV. The transitions between bands are smeared by 0.1 eV, and their lifetimes, which would smooth peaks and dips, are left out.", "A reflectance is a flat surface's at normal incidence, and the colour is that of its mirror reflection in daylight. They and ε are means over polarisations. The film is free-standing and has that mean ε, and the sunlight is AM1.5G. The sphere is far smaller than the wavelength, and a value for a range is a mean over photon energy.", "The lowest plasmon is taken as the first energy at which ε₁ rises through zero with an ε₂ under 2, or under 5 if that zero is sharp. The strongest peak of energy loss can lie far higher. Over 8 eV ε₁ often grazes zero, so the plasmon can be many eV wide, and another zero could have counted. Its energy hasn't been tested against measurement."], "structure": {"cell": {"a": 4.015, "b": 12.906, "c": 20.088}, "sites": [["Y", "4a", 0, 0, 0], ["Y", "4c", 0, 0.152, 0.25], ["Y", "8f", 0, 0.2715, 0.587], ["Y", "8f", 0, 0.459, 0.1577], ["Bi", "4c", 0, 0.835, 0.25], ["S", "8f", 0, 0.0925, 0.1214], ["S", "8f", 0, 0.3609, 0.038]], "relaxed_in": "r²SCAN", "starting_structure": "a calculated one from the Alexandria database"}, "values": {"unscreened_plasma_energy_of_free_electrons_eV": 2.43, "least_unscreened_plasma_energy_over_polarisations_eV": 2.24, "polarisation_of_plasmon_and_onset": "along a", "lowest_plasmon_eV": 16.85, "interband_onset_eV": null, "reflectance_percent": {"450 nm": 31, "550 nm": 47, "633 nm": 54, "650 nm": 56}, "permittivity_at_633_nm": {"ε1": -4.7, "ε2": 8.4}, "interband_ε2": {"0.5 eV": 66, "0.75 eV": 48, "1 eV": 34, "1.25 eV": 24, "1.5 eV": 16, "2 eV": 8.2, "3 eV": 5.2, "5 eV": 5.1}, "plasmonic_quality_−ε1/ε2_at_633_nm": 0.56, "colour_CIELAB": {"L*": 74, "a*": 1, "b*": 19, "C*": 19}, "sunlight_absorbed_by_an_opaque_piece_percent": 44, "daylight_through_a_10_nm_film_percent": 51, "width_of_hyperbolic_range_eV": 0.0, "absorption_of_a_small_sphere_in_water_um2_per_um3": {"400 to 700 nm": 33, "700 to 1350 nm": 7.2}, "mean_interband_ε2_from_800_to_2500_nm": 36}, "ground_state": {"method": "r²SCAN", "program": "dft", "energy_above_hull_meV_per_atom": 11, "magnetic_order": "none"}, "notes_on_the_results": {"notes": ["The free electrons' plasma energy is 2.43 eV (2.7 along a, 2.2 along b and 2.3 along c). The plasmon is given for light polarised along a, where the crystal conducts best. That polarisation's ε₁ first rises through zero at 2.50 eV, but with an ε₂ of 5.6 that is too damped to count as a plasmon. The lowest zero that is sharp, or has little loss, is the plasmon at 16.85 eV.", "For light polarised along a, the ε₂ of the transitions between bands is already over 1 at 0.3 eV, the lowest energy that is looked at, so no onset is given. A clear window, in which it stays under 1 just above the plasmon, is looked for only where the plasmon lies under 5 eV.", "At 633 nm, by axis, ε is −2.8 + 8.0i along a, −4.8 + 8.9i along b and −6.4 + 8.4i along c. Depending on the polarisation, it reflects 48% along a, 55% along b and 60% along c, a contrast of 13 points by the unrounded values.", "Between 0.5 and 5 eV, a small sphere of it in water absorbs with its most prominent peak at 2.42 eV, where its cross-section for each volume is 41 μm² per μm³ and ε is −1.8 + 5.3i for the polarisation that absorbs most. The sphere's plasmon needs ε₁ near −3.5 and a small ε₂.", "From 7.27 eV to 8 eV, the highest that is looked at, ε₁ is negative for one polarisation and positive for another, and that is the widest of several such stretches. But to count as hyperbolic it has to be larger in size than ε₂ in both, and no such range is 0.05 eV wide. Within that stretch it comes nearest at 7.96 eV, where ε is −0.89 + 5.6i along a, −0.32 + 4.9i along b and 0.61 + 5.1i along c."]}, "run_times": {"this_property": ["r²SCAN single point with independent-particle optics (22 atoms, 225 k-points, 312 bands, k·p interpolation between the k-points): 2.5 min on 16 vCPUs (AMD EPYC)."]}}